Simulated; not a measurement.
{"formula": "LaPtSn3", "space_group": "P2_1/m", "property": "optical response and colour of a metal", "method": {"name": "r²SCAN", "program": "dft", "known_error": "In our tests on 21 metals, its reflectance near 633 nm missed the measured one by 4 percentage points in the median, but by 19 to 28 in copper, TiN and AuAl₂, and in an earlier test by 38 in VN."}, "notes": ["The spectrum is that of independent particles, without local fields or spin–orbit coupling. The free electrons' damping isn't calculated, but taken as 0.1 eV. The transitions between bands are smeared by 0.1 eV, and their lifetimes, which would smooth peaks and dips, are left out.", "A reflectance is a flat surface's at normal incidence, and the colour is that of its mirror reflection in daylight. They and ε are means over polarisations. The film is free-standing and has that mean ε, and the sunlight is AM1.5G. The sphere is far smaller than the wavelength, and a value for a range is a mean over photon energy.", "r²SCAN misplaces the f levels of La, so the transitions from or to them are unreliable.", "The lowest plasmon is taken as the first energy at which ε₁ rises through zero with an ε₂ under 2, or under 5 if that zero is sharp. The strongest peak of energy loss can lie far higher. Over 8 eV ε₁ often grazes zero, so the plasmon can be many eV wide, and another zero could have counted. Its energy hasn't been tested against measurement.", "The remaining notes are on the crystal's structure and ground state.", "r²SCAN puts grey tin, the reference for Sn, about 0.1 eV per atom too far below white tin, the metal (against the real difference in Mehl et al., arXiv:2010.07168). So a metal's formation energy can be about 0.1 eV too high for each Sn atom, as our fit to measured intermetallics also finds, with a wide scatter. That changes its energy above the hull only where elemental Sn is a competing phase."], "caution": "The crystal's structure or ground state is in some doubt; see the notes after the results.", "structure": {"cell": {"a": 6.03, "b": 6.809, "c": 6.242, "beta": 92.42}, "sites": [["La", "2e", 0.1333, 0.25, 0.3311], ["Pt", "2e", 0.6519, 0.25, 0.5286], ["Sn", "2e", 0.9526, 0.25, 0.8446], ["Sn", "4f", 0.3811, 0.0204, 0.7834]], "relaxed_in": "r²SCAN", "starting_structure": "a calculated one from the Alexandria database"}, "values": {"unscreened_plasma_energy_of_free_electrons_eV": 3.69, "least_unscreened_plasma_energy_over_polarisations_eV": 2.59, "polarisation_of_plasmon_and_onset": "in the direction in which the crystal conducts best", "lowest_plasmon_eV": 12.73, "interband_onset_eV": null, "reflectance_percent": {"450 nm": 58, "550 nm": 60, "633 nm": 60, "650 nm": 60}, "permittivity_at_633_nm": {"ε1": -0.41, "ε2": 29}, "interband_ε2": {"0.5 eV": 36, "0.75 eV": 30, "1 eV": 39, "1.25 eV": 36, "1.5 eV": 31, "2 eV": 28, "3 eV": 17, "5 eV": 8.6}, "plasmonic_quality_−ε1/ε2_at_633_nm": 0.01, "colour_CIELAB": {"L*": 82, "a*": -1, "b*": 1, "C*": 2}, "sunlight_absorbed_by_an_opaque_piece_percent": 40, "daylight_through_a_10_nm_film_percent": 16, "width_of_hyperbolic_range_eV": 0.0, "absorption_of_a_small_sphere_in_water_um2_per_um3": {"400 to 700 nm": 12, "700 to 1350 nm": 3.8}, "mean_interband_ε2_from_800_to_2500_nm": 34}, "ground_state": {"method": "r²SCAN", "program": "dft", "energy_above_hull_meV_per_atom": 63, "magnetic_order": "none"}, "notes_on_the_results": {"notes": ["The free electrons' plasma energy is 3.69 eV (4.4 along b, 3.9 at 5° from a and 2.6 nearly perpendicular to the ab plane). The plasmon is given for light polarised in the direction in which the crystal conducts best. That polarisation's ε₁ first rises through zero at 0.86 eV, but with an ε₂ of 39 that is too damped to count as a plasmon. The lowest zero that is sharp, or has little loss, is the plasmon at 12.73 eV.", "Up to 8 eV, the mean ε₂ of the transitions between bands has a local peak of 40 at 1.1 eV. For light polarised in the direction in which the crystal conducts best, the ε₂ of the transitions between bands is already over 1 at 0.3 eV, the lowest energy that is looked at, so no onset is given. A clear window, in which it stays under 1 just above the plasmon, is looked for only where the plasmon lies under 5 eV.", "At 633 nm, by axis, ε is −3.0 + 32i at 35° from c, −2.5 + 21i along b and 4.3 + 33i at 37° from a. Depending on the polarisation, the reflectance runs from 57 to 63%, a contrast of 6 points.", "The absorption of a small sphere of it in water has no strong, clear peak between 0.5 and 5 eV, but rises to 62 μm² per μm³ by 5 eV. The sphere's plasmon needs ε₁ near −3.5 and a small ε₂.", "From 1.66 eV to 2.24 eV, ε₁ is negative for one polarisation and positive for another, and that is the widest of several such stretches. But to count as hyperbolic it has to be larger in size than ε₂ in both, and no such range is 0.05 eV wide. Within that stretch it comes nearest at 1.88 eV, where ε is −3.8 + 23i along b and 6.0 + 36i at 46° from c.", "The remaining notes are on the crystal's structure and ground state.", "Another structure of this formula, one from Alexandria in space group Cmmm, lies 52 meV per atom below the crystal."]}, "run_times": {"this_property": ["r²SCAN single point with independent-particle optics (10 atoms, 240 k-points, 120-point k-mesh for the optics, 177 bands, k·p interpolation between the k-points): 77 s on 16 vCPUs (Intel Xeon)."]}}